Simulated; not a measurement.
{"material": "amorphous Si₀.₈Ti₀.₂O₁.₇₁N₀.₁₉ on GaSb", "family": "amorphous insulators on silicon, germanium and other cubic channels", "design": {"channel": "GaSb", "host": "Si", "guest": "Ti", "share": 0.2, "nitrogen": 0.1}, "what": "one cell of amorphous Si₀.₈Ti₀.₂O₁.₇₁N₀.₁₉", "formula": "Ti8N8O68Si32", "method": "Quenched from the melt with the learned potential PET-MAD, which also gave the vibrations, and relaxed with its cell in r²SCAN (our DFT code). The gap with vibrations is from one snapshot, so its difference from the gap at rest is noisy. A gap is at Γ. It passes over one filled level for every 20 anions, and up to as many empty ones that are spread over fewer than ten atoms. The optical permittivity is from r²SCAN in VASP.", "check_against_measurements": {"summary": "This method failed its check, against internal photoemission from one group on 12 channels and photoemission from seven groups on silicon. Between channels, a change in the insulator's conduction edge over the channel's valence edge was 0.68 eV off (root mean square), where 0.5 was allowed and predicting no change gives 0.70. A change of insulator was 0.69 eV off for electrons, against 0.64, and 0.87 for holes, against 0.92. Without silica, both were about twice as far off as predicting no change. Against internal photoemission, the conduction edges of insulators other than silica lay 0.5 eV too low on silicon, on average, and 0.5 eV too high on germanium. Barriers for holes were 0.7 eV too high on average, and Al₂O₃'s and HfO₂'s on silicon 0.9 to 2.3 eV too high. Nine of the alloy channels weren't compared, SiGe among them. The channel's gap, which the barrier for electrons subtracts, is unchecked, as are the density, the permittivity and the bonds.", "properties": {}}, "caveats": ["By our own rule, a cell is partly crystallised if its cations' strongest Bragg peak is over half a perfect crystal's. Glassy ones have 0.15 to 0.4 of it, and some lie between.", "The hybrid's gaps of these glasses can miss those of real films by about 2 eV either way. Silica's is 9.9 eV against a measured 8.9 (Afanas'ev and Stesmans, 2000)."], "quench_ps": 13.8, "partly_crystallised": false, "density_g_cm3": 2.306, "optical_permittivity_zz": 2.539, "gap_ev": {"r2scan": 3.721, "hse06": 4.9, "dielectric_dependent_pbe0": 7.069, "dielectric_dependent_pbe0_with_vibrations": 7.327}, "cations": {"Si": {"anions_around": 4.0, "median_bond_angstrom": 1.628}, "Ti": {"anions_around": 4.5, "median_bond_angstrom": 1.843}}, "largest_force_left_ev_angstrom": 0.045, "structure_from_learned_potential": {"lattice_angstrom": [[12.157, 0.0, 0.0], [0.0, 12.157, 0.0], [0.0, 0.0, 12.157]], "sites_fractional": [["Si", 0.6357, 0.3683, 0.7306], ["O", 0.4182, 0.0646, 0.3339], ["O", 0.8789, 0.3323, 0.5169], ["O", 0.5363, 0.3046, 0.7932], ["O", 0.6609, 0.8034, 0.8361], ["O", 0.9398, 0.3573, 0.8919], ["Si", 0.9707, 0.6981, 0.1429], ["Si", 0.5087, 0.3704, 0.2997], ["O", 0.3173, 0.7573, 0.4718], ["Ti", 0.7266, 0.9221, 0.7671], ["O", 0.0641, 0.5994, 0.9127], ["O", 0.4469, 0.3941, 0.5804], ["Ti", 0.4184, 0.3495, 0.8706], ["Ti", 0.4441, 0.9549, 0.2151], ["O", 0.2021, 0.09, 0.3099], ["O", 0.8763, 0.4562, 0.703], ["O", 0.4384, 0.47, 0.9514], ["Ti", 0.9086, 0.9212, 0.0607], ["O", 0.8906, 0.1246, 0.9188], ["O", 0.6869, 0.8181, 0.4151], ["Si", 0.3118, 0.7804, 0.3428], ["Si", 0.938, 0.645, 0.909], ["O", 0.9129, 0.1956, 0.3493], ["O", 0.4518, 0.4916, 0.3098], ["Si", 0.4322, 0.1156, 0.0168], ["Si", 0.359, 0.9125, 0.9537], ["O", 0.1009, 0.6661, 0.1096], ["N", 0.6043, 0.9473, 0.2193], ["O", 0.2488, 0.8699, 0.8911], ["O", 0.0408, 0.4012, 0.1759], ["O", 0.6828, 0.9034, 0.6284], ["O", 0.7323, 0.3684, 0.8238], ["O", 0.2182, 0.2743, 0.1628], ["O", 0.3966, 0.0221, 0.5477], ["Si", 0.2166, 0.8939, 0.7639], ["Si", 0.1582, 0.5941, 0.0078], ["O", 0.7105, 0.2108, 0.005], ["O", 0.9014, 0.4177, 0.331], ["O", 0.028, 0.962, 0.3586], ["Si", 0.9215, 0.4533, 0.2046], ["Si", 0.3544, 0.5511, 0.2407], ["O", 0.5983, 0.4963, 0.7145], ["Ti", 0.3061, 0.1831, 0.2479], ["O", 0.12, 0.1919, 0.8187], ["N", 0.3445, 0.4335, 0.7554], ["O", 0.4248, 0.8389, 0.3022], ["Si", 0.1969, 0.158, 0.7148], ["Si", 0.4796, 0.0676, 0.4539], ["O", 0.1941, 0.9728, 0.4943], ["O", 0.5486, 0.0481, 0.0358], ["Si", 0.5599, 0.7869, 0.9223], ["Si", 0.6365, 0.9533, 0.0829], ["Si", 0.1301, 0.3084, 0.5425], ["Ti", 0.4542, 0.512, 0.6755], ["O", 0.0572, 0.3844, 0.6239], ["Si", 0.4064, 0.5922, 0.9947], ["N", 0.8052, 0.9966, 0.3268], ["O", 0.4063, 0.2829, 0.2991], ["Si", 0.624, 0.2622, 0.4927], ["Si", 0.9311, 0.9461, 0.2699], ["Si", 0.172, 0.399, 0.1529], ["O", 0.4125, 0.5854, 0.1262], ["Si", 0.3827, 0.7619, 0.5872], ["O", 0.3133, 0.2299, 0.7088], ["O", 0.8225, 0.3969, 0.1335], ["O", 0.7362, 0.1914, 0.2298], ["O", 0.8751, 0.9257, 0.7556], ["O", 0.5079, 0.8025, 0.56], ["O", 0.0896, 0.8565, 0.7489], ["N", 0.7635, 0.9862, 0.0352], ["N", 0.2286, 0.0255, 0.7116], ["O", 0.3011, 0.6618, 0.2885], ["O", 0.3958, 0.643, 0.6411], ["O", 0.461, 0.8654, 0.8816], ["O", 0.4246, 0.2398, 0.9783], ["O", 0.9916, 0.9043, 0.9368], ["Si", 0.9282, 0.3541, 0.6369], ["O", 0.5813, 0.355, 0.1859], ["O", 0.503, 0.6674, 0.9405], ["Ti", 0.7092, 0.2955, 0.131], ["Ti", 0.9735, 0.221, 0.8422], ["O", 0.7205, 0.1824, 0.4437], ["O", 0.5134, 0.1875, 0.5003], ["O", 0.6993, 0.055, 0.8365], ["O", 0.9282, 0.7317, 0.8109], ["O", 0.3776, 0.102, 0.1403], ["O", 0.6628, 0.3086, 0.6132], ["O", 0.2803, 0.6355, 0.9672], ["O", 0.9225, 0.587, 0.2], ["O", 0.1352, 0.1872, 0.598], ["O", 0.2147, 0.866, 0.3096], ["O", 0.3773, 0.8906, 0.0845], ["O", 0.8468, 0.5498, 0.8958], ["O", 0.2488, 0.4701, 0.235], ["Si", 0.3373, 0.3463, 0.643], ["Si", 0.6758, 0.9343, 0.3409], ["O", 0.6057, 0.8305, 0.0394], ["N", 0.5906, 0.9864, 0.4433], ["O", 0.3576, 0.0449, 0.9335], ["N", 0.9322, 0.8234, 0.1952], ["Si", 0.7926, 0.1391, 0.3398], ["O", 0.5953, 0.3556, 0.4012], ["Si", 0.974, 0.8572, 0.8124], ["Si", 0.1603, 0.9759, 0.3663], ["Si", 0.9425, 0.3141, 0.4012], ["Si", 0.283, 0.9725, 0.5925], ["N", 0.3025, 0.8486, 0.6605], ["O", 0.9154, 0.2399, 0.7076], ["O", 0.9083, 0.7112, 0.0224], ["O", 0.1814, 0.4642, 0.0357], ["Si", 0.8472, 0.4343, 0.8322], ["O", 0.2516, 0.3579, 0.5412], ["O", 0.075, 0.3101, 0.4218], ["Si", 0.6137, 0.8704, 0.5194], ["Si", 0.7614, 0.1, 0.9484], ["O", 0.9551, 0.0231, 0.159]]}, "structure_after_r2scan": {"lattice_angstrom": [[11.969, 0.234, 0.093], [0.234, 12.181, -0.16], [0.093, -0.16, 12.264]], "sites_fractional": [["Si", 0.6312, 0.3668, 0.7348], ["O", 0.4165, 0.0651, 0.3359], ["O", 0.8751, 0.3407, 0.5165], ["O", 0.5322, 0.3013, 0.7936], ["O", 0.6624, 0.7982, 0.8305], ["O", 0.934, 0.3603, 0.8924], ["Si", 0.9664, 0.6914, 0.1456], ["Si", 0.5054, 0.3698, 0.3054], ["O", 0.3237, 0.7634, 0.4662], ["Ti", 0.725, 0.9159, 0.7621], ["O", 0.0628, 0.5873, 0.9164], ["O", 0.4467, 0.3928, 0.588], ["Ti", 0.4138, 0.3508, 0.8748], ["Ti", 0.4443, 0.9548, 0.2148], ["O", 0.1988, 0.0973, 0.3176], ["O", 0.8653, 0.4606, 0.7074], ["O", 0.4479, 0.4728, 0.9468], ["Ti", 0.912, 0.9082, 0.0608], ["O", 0.8907, 0.122, 0.9081], ["O", 0.6951, 0.8184, 0.4052], ["Si", 0.3187, 0.7842, 0.3386], ["Si", 0.9372, 0.6426, 0.9112], ["O", 0.9154, 0.1953, 0.3532], ["O", 0.4497, 0.4942, 0.3118], ["Si", 0.4313, 0.1201, 0.0202], ["Si", 0.3568, 0.9199, 0.9551], ["O", 0.0983, 0.6534, 0.1125], ["N", 0.6065, 0.9508, 0.2154], ["O", 0.2491, 0.8768, 0.8895], ["O", 0.0425, 0.4046, 0.1706], ["O", 0.687, 0.9003, 0.6217], ["O", 0.7258, 0.3708, 0.8291], ["O", 0.2216, 0.2735, 0.165], ["O", 0.3933, 0.0259, 0.5477], ["Si", 0.2194, 0.8963, 0.7624], ["Si", 0.1594, 0.5841, 0.0081], ["O", 0.7098, 0.206, 0.006], ["O", 0.9013, 0.4159, 0.3287], ["O", 0.0288, 0.9639, 0.358], ["Si", 0.9177, 0.4502, 0.2033], ["Si", 0.355, 0.5531, 0.238], ["O", 0.5916, 0.4955, 0.7215], ["Ti", 0.3053, 0.1858, 0.2557], ["O", 0.1192, 0.2027, 0.8179], ["N", 0.3371, 0.434, 0.7602], ["O", 0.4342, 0.8353, 0.2963], ["Si", 0.1963, 0.1618, 0.7142], ["Si", 0.477, 0.0691, 0.455], ["O", 0.1913, 0.9743, 0.4959], ["O", 0.5505, 0.0492, 0.0313], ["Si", 0.5623, 0.7881, 0.9207], ["Si", 0.6397, 0.9545, 0.0791], ["Si", 0.1296, 0.3106, 0.5439], ["Ti", 0.4472, 0.513, 0.6814], ["O", 0.0519, 0.3888, 0.625], ["Si", 0.4105, 0.5942, 0.9957], ["N", 0.8068, 0.9978, 0.3247], ["O", 0.4023, 0.2856, 0.3091], ["Si", 0.6196, 0.2627, 0.4964], ["Si", 0.9341, 0.9425, 0.2693], ["Si", 0.1761, 0.3985, 0.1502], ["O", 0.4179, 0.5836, 0.1255], ["Si", 0.3892, 0.7619, 0.5802], ["O", 0.3145, 0.2286, 0.7076], ["O", 0.8208, 0.3915, 0.1338], ["O", 0.7409, 0.1908, 0.2313], ["O", 0.8758, 0.9159, 0.7543], ["O", 0.5162, 0.7976, 0.5526], ["O", 0.0949, 0.8509, 0.7462], ["N", 0.7692, 0.9831, 0.0317], ["N", 0.2237, 0.0273, 0.7119], ["O", 0.2988, 0.6668, 0.2842], ["O", 0.3968, 0.6426, 0.6314], ["O", 0.463, 0.8712, 0.8827], ["O", 0.4229, 0.2442, 0.9827], ["O", 0.9942, 0.8979, 0.9347], ["Si", 0.9218, 0.3593, 0.637], ["O", 0.5772, 0.3494, 0.1908], ["O", 0.5021, 0.6724, 0.9415], ["Ti", 0.7093, 0.2907, 0.1327], ["Ti", 0.9681, 0.2238, 0.8377], ["O", 0.7193, 0.1813, 0.4453], ["O", 0.5095, 0.1888, 0.5029], ["O", 0.6974, 0.0481, 0.8365], ["O", 0.9352, 0.7247, 0.8121], ["O", 0.3824, 0.1068, 0.1455], ["O", 0.6609, 0.3075, 0.6162], ["O", 0.2797, 0.6319, 0.97], ["O", 0.9108, 0.5836, 0.1955], ["O", 0.1366, 0.1903, 0.5976], ["O", 0.2237, 0.8759, 0.3065], ["O", 0.3758, 0.8967, 0.084], ["O", 0.8396, 0.5551, 0.9007], ["O", 0.2496, 0.4743, 0.2295], ["Si", 0.3351, 0.3459, 0.6482], ["Si", 0.6781, 0.9353, 0.3363], ["O", 0.6109, 0.8315, 0.0354], ["N", 0.5899, 0.9844, 0.4413], ["O", 0.3521, 0.052, 0.9401], ["N", 0.9313, 0.8175, 0.2002], ["Si", 0.7951, 0.1395, 0.3411], ["O", 0.5914, 0.3555, 0.4064], ["Si", 0.9777, 0.8498, 0.8112], ["Si", 0.1612, 0.9824, 0.3687], ["Si", 0.9422, 0.3156, 0.4022], ["Si", 0.2814, 0.9733, 0.592], ["N", 0.3093, 0.8513, 0.6579], ["O", 0.9114, 0.2457, 0.7043], ["O", 0.9092, 0.7151, 0.0242], ["O", 0.1912, 0.4546, 0.0311], ["Si", 0.8391, 0.4384, 0.8358], ["O", 0.2517, 0.3584, 0.5458], ["O", 0.0766, 0.3114, 0.4237], ["Si", 0.6195, 0.8682, 0.5125], ["Si", 0.7633, 0.0942, 0.9449], ["O", 0.9614, 0.0105, 0.1565]]}, "run_times": ["r²SCAN and HSE06 on the channel's crystal in our DFT code (8 atoms): 64 s on 16 vCPUs (AMD EPYC).", "melt, quench and vibrations of the glass with PET-MAD, 6 runs (116 atoms): 2,561 to 2,648 s each on 4 vCPUs (AMD EPYC).", "r²SCAN relaxation of the glass in our DFT code, 6 runs (116 atoms): 139 to 370 s each on 16 vCPUs (Intel Xeon).", "levels of the glass in our DFT code, once with HSE06 and twice with dielectric-dependent PBE0, 6 runs (116 atoms): 276 to 743 s each on 16 vCPUs (Intel Xeon).", "melt and quench of the insulator on the channel with PET-MAD, 10 runs (274 atoms): 931 to 1,778 s each on 16 vCPUs (AMD EPYC, Intel Xeon).", "r²SCAN relaxation of the stack in our DFT code, 10 runs (274 atoms): 431 to 976 s each on 16 vCPUs (AMD EPYC, Intel Xeon)."]}